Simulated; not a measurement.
{"formula": "MgBeTe2", "space_group": "I-42d", "property": "band gap under pressure", "method": {"name": "r²SCAN+rVV10, from cells of slightly less and more volume with the shape and atoms relaxed, at 0 K", "program": "dft", "known_error": "In our tests of r²SCAN on nine mostly stiff crystals without moments, the gap's dE/d ln V was on average 1.0 eV from the measured one and its dE/dP 7 meV per GPa, though a soft crystal's error per GPa can be many times that."}, "notes": ["The slopes leave out spin–orbit coupling, which can change them.", "The remaining notes are on the crystal's structure and ground state.", "The gap in r²SCAN+rVV10 is typically 20 to 30% too narrow, by our tests.", "With spin–orbit coupling a gap in r²SCAN+rVV10 is usually too narrow, so it needn't be nearer the real one than the gap without."], "values": {"gap_slope_with_pressure_meV_per_GPa": -60.7, "gap_slope_with_log_volume_eV": 2.93, "least_direct_gap_slope_with_log_volume_eV": 2.93, "hydrostatic_bulk_modulus_GPa": 48.2}, "structure": {"cell": {"a": 6.129, "c": 11.684}, "sites": [["Mg", "4a", 0, 0, 0], ["Be", "4b", 0, 0, 0.5], ["Te", "8d", 0.294, 0.25, 0.125]], "relaxed_in": "r²SCAN+rVV10", "starting_structure": "a calculated one, made by putting other elements into a structure from the Materials Project or the Crystallography Open Database and relaxing it with the learned potential PET-OMat"}, "ground_state": {"method": "r²SCAN+rVV10", "program": "dft", "energy_above_hull_meV_per_atom": 38, "band_gap_eV": 2.47, "band_gap_with_spin_orbit_eV": 2.21, "magnetic_order": "none"}, "notes_on_the_results": {"notes": ["With 2% less and more volume (steps of 0.02 in ln V), and the shape and atoms relaxed, the pressure changes by +1.00 and −0.93 GPa, which is a bulk modulus of 48.2 GPa. Each 1% of volume changes a by 0.28% and c by 0.44%.", "The r²SCAN+rVV10 gap changes by −60 meV when squeezed and by +57 meV when stretched, so dE/d ln V is 2.93 eV and dE/dP is −60.7 meV per GPa.", "The gap stays direct, so the least direct gap has nearly the same slope."]}, "run_times": {"this_property": ["r²SCAN+rVV10 relaxation in a fixed cell, 7 runs (8 atoms, 200 k-points): from 5 s (1 step) to 8 s (3 steps) on 16 vCPUs (AMD EPYC), summing to 47 s.", "r²SCAN+rVV10 single point with band energies, 3 runs (8 atoms, 75 k-points): from 10 s (bands at 37 k-points) to 13 s (bands at 31 k-points) on 4 vCPUs (AMD EPYC), summing to 35 s.", "Together these used 15 vCPU-minutes."]}}